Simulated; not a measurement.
{"formula": "Li3Co2H9", "space_group": "P6_3/mmc", "property": "refractive index and optical absorption", "method": {"name": "r²SCAN by independent particles, moved to HSE06's gap, without excitons, local fields, phonons or spin–orbit coupling", "program": "dft"}, "notes": ["The onsets share the error of HSE06's gap. In our tests on eight compounds of Cr, Fe, Co or Ni without moments, HSE06's gap was always wider than the measured one, by 0.5 to 2.3 eV, about as much as it lay above plain r²SCAN's.", "Coordinates of k are in the reciprocal axes of the conventional cell.", "The remaining notes are on the crystal's structure and ground state.", "The gap in r²SCAN is typically 20 to 30% too narrow, by our tests.", "r²SCAN puts the magnetic metals Cr, Fe and Co too low in energy beside many of their compounds, so this crystal's energy above the hull may be too high."], "caution": "Some of these results are doubtful; see the notes after them.", "structure": {"cell": {"a": 4.469, "c": 11.908}, "sites": [["Li", "2b", 0, 0, 0.25], ["Li", "4f", "1/3", "2/3", 0.0668], ["Co", "4f", "1/3", "2/3", 0.6588], ["H", "6h", 0.5051, 0.0102, 0.25], ["H", "12k", 0.1835, 0.367, 0.5818]], "relaxed_in": "r²SCAN", "starting_structure": "a calculated one from the Alexandria database"}, "values": {"refractive_index_at_long_wavelengths": 1.99, "electronic_permittivity": 3.96, "refractive_index_at_589_nm": 2.05, "refractive_index_at_589_nm_by_polarisation": {"across c": 2.0, "along c": 2.16}, "birefringence_at_long_wavelengths": 0.157, "birefringence_at_589_nm": 0.166, "abbe_number": 21, "onset_of_direct_absorption_at_1_per_μm_eV": 3.55, "onset_above_band_gap_eV": 0.16, "onset_of_direct_absorption_at_10_per_μm_eV": 3.67, "direct_absorption_at_589_nm_per_μm": 0, "efficiency_of_an_ideal_solar_cell_0.5_μm_thick_by_direct_absorption_percent": 1.1}, "ground_state": {"method": "r²SCAN", "program": "dft", "energy_above_hull_meV_per_atom": 58, "magnetic_order": "none"}, "notes_on_the_results": {"notes": ["The shift to HSE06's gap, of 2.04 eV, is probably set by d or f levels. It would then be false for the other transitions, and this spectrum far from the real one.", "Every transition is moved up by 2.04 eV, which makes the least direct gap 3.51 eV, as in HSE06. The band gap in HSE06 is 3.39 eV, and without phonons nothing is absorbed between the two.", "The transition across r²SCAN's least direct gap, at a point near k = (0.33, 0.3, 0), is weak: its Kane energy 2|p|²/m is 0.01 eV, as a mean over polarisations (0.02 across c and 0.00 along c). That is summed over the 3 transitions within about 0.03 eV of the lowest. The first transition at that point whose mean Kane energy is 1 eV or more lies 2.76 eV higher.", "Some polarisation reaches 1 per μm at 3.54 eV, and at 3.71 eV all of them do, a spread of 0.16 eV. By axis, it is first reached at 3.54 eV across c and 3.71 eV along c.", "Up to 11 eV, the mean ε₂, smoothed by 0.1 eV, has peaks of 1.4 at 4.1 eV, 5.7 at 6.7 eV and 5.7 at 8.4 eV.", "The shift exceeds the gap that it corrects, so the strength of the absorption near the edge is uncertain.", "If this gap lies between the filled and the empty d levels of Co, HSE06 may overstate it, since in pyrite it sets such levels over 1 eV farther apart than GW does (Zhang and Jiang, 2021, Front. Chem. 9, 747972). The onsets would then be too high, and the index too low."], "on_the_method": {"known_error": "In our test on pyrite, in which so large a shift was set by d levels, this method put the edge of absorption over 1 eV too high."}}, "run_times": {"this_property": ["HSE06 single point with band energies (28 atoms, 108 k-points, bands at 5 k-points): 47 s on 16 vCPUs (Intel Xeon).", "r²SCAN single point with independent-particle optics (28 atoms, 147 k-points, 130 bands, k·p interpolation between the k-points): 69 s on 4 vCPUs (Intel Xeon).", "r²SCAN single point with independent-particle optics (28 atoms, 147 k-points, 1 k-point for the optics, 53 empty bands): 12 s on 4 vCPUs (Intel Xeon).", "Together these used 18 vCPU-minutes."]}}